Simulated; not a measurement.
{"formula": "YNi2Zn2", "space_group": "I4/mmm", "property": "electric field gradients and quadrupole couplings", "method": {"name": "r²SCAN", "program": "our DFT code", "known_error": "In our tests on 74 crystals, 83 quadrupole couplings of various elements lay typically 10% from the measured ones, and within 25% four times in five, though small ones can be far off."}, "notes": ["The gradients are for atoms at rest. Vzz is the tensor's principal value of largest size. A coupling is the size of eQVzz/h, for the isotope's tabulated quadrupole moment Q (Stone, IAEA, INDC(NDS)-0833, 2021). A site's number counts its element's sites in the structure's order."], "caution": "Some of these results are doubtful; see the notes after them.", "structure": {"cell": {"a": 3.935, "c": 20.351}, "sites": [["Y", "4e", 0, 0, 0.1284], ["Ni", "4d", 0, 0.5, 0.25], ["Ni", "4e", 0, 0, 0.4323], ["Zn", "4c", 0, 0.5, 0], ["Zn", "4e", 0, 0, 0.3158]], "relaxed_in": "r²SCAN", "starting_structure": "a calculated one from the Alexandria database"}, "values": {"sites": {"Y": {"Vzz_1e21_V_per_m2": 3.74, "asymmetry": 0.0}, "Ni1": {"Vzz_1e21_V_per_m2": 1.46, "asymmetry": 0.0, "isotope": "61Ni", "quadrupole_coupling_size_MHz": 5.71, "highest_NQR_line_MHz": 2.85}, "Ni2": {"Vzz_1e21_V_per_m2": -2.41, "asymmetry": 0.0, "isotope": "61Ni", "quadrupole_coupling_size_MHz": 9.46, "highest_NQR_line_MHz": 4.73}, "Zn1": {"Vzz_1e21_V_per_m2": 7.72, "asymmetry": 0.3, "Vzz_axis": "at right angles to c", "isotope": "67Zn", "quadrupole_coupling_size_MHz": 22.8, "highest_NQR_line_MHz": 6.71}, "Zn2": {"Vzz_1e21_V_per_m2": -4.1, "asymmetry": 0.0, "Vzz_axis": "along c (towards a neighbouring Ni)", "isotope": "67Zn", "quadrupole_coupling_size_MHz": 12.1, "highest_NQR_line_MHz": 3.63}}}, "ground_state": {"method": "r²SCAN", "program": "our DFT code", "energy_above_hull_meV_per_atom": 65, "magnetic_order": "none"}, "notes_on_the_results": {"notes": ["The gradient at Ni1 and Ni2 is less sure than the known error says. In our repeats of gradients over 0.3 × 10²¹ V/m² that passed our other checks, our DFT code's and VASP's sizes differed by over a quarter at 17 of 48 sites of Ni and 12 of 44 of Ir, against 4% of all others.", "At Y, Ni1 and Ni2, a coarser mesh of k-points may change the gradient by up to a quarter, or by 0.04 × 10²¹ V/m² where it is small."]}, "run_times": {"this_property": ["Our DFT code, r²SCAN single point with electric field gradients (10 atoms, 2,700 k-points): 20 s on 16 vCPUs (AMD EPYC).", "Our DFT code, r²SCAN single point with electric field gradients (10 atoms, 1,152 k-points): 39 s on 4 vCPUs (AMD EPYC).", "Together these used 7.9 vCPU-minutes."]}}